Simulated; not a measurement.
{"formula": "Ca2CdN2", "space_group": "I4/mmm", "property": "electric field gradients and quadrupole couplings", "method": {"name": "r²SCAN", "program": "dft", "known_error": "In our tests on 74 crystals, 83 quadrupole couplings of various elements lay typically 10% from the measured ones, and within 25% four times in five, though small ones can be far off."}, "notes": ["The gradients are for atoms at rest. Vzz is the tensor's principal value of largest size. A coupling is the size of eQVzz/h, for the isotope's tabulated quadrupole moment Q (Stone, IAEA, INDC(NDS)-0833, 2021)."], "caution": "The crystal's structure or ground state is in some doubt; see the notes after the results.", "structure": {"cell": {"a": 3.571, "c": 13.432}, "sites": [["Ca", "4e", 0, 0, 0.3305], ["Cd", "2a", 0, 0, 0], ["N", "4e", 0, 0, 0.1528]], "relaxed_in": "r²SCAN", "starting_structure": "a calculated one from the Materials Project"}, "values": {"sites": {"Ca": {"Vzz_1e21_V_per_m2": 4.83, "asymmetry": 0.0, "isotope": "43Ca", "quadrupole_coupling_size_MHz": 4.76, "highest_NQR_line_MHz": 1.02}, "Cd": {"Vzz_1e21_V_per_m2": -38.7, "asymmetry": 0.0}, "N": {"Vzz_1e21_V_per_m2": 5.65, "asymmetry": 0.0, "Vzz_axis": "along c (towards a neighbouring Cd)", "isotope": "14N", "quadrupole_coupling_size_MHz": 2.79, "highest_NQR_line_MHz": 2.09}}}, "ground_state": {"method": "r²SCAN", "program": "dft", "energy_above_hull_meV_per_atom": 4, "magnetic_order": "none"}, "notes_on_the_results": {"notes": ["By Löwdin's projections, N's p orbital along the axis of Vzz holds 1.33 electrons, and the two across it 1.55 each on average. These counts move charge from anions to cations, so they compare only between sites with like neighbours, and to about 0.03 electron. In our tests such counts followed large changes of a gradient, but not always those of about 10%.", "The remaining notes are on the crystal's structure and ground state.", "In r²SCAN, a gap as narrow as this crystal's is often half the real one, or less."]}, "run_times": {"this_property": ["r²SCAN single point with electric field gradients (5 atoms, 512 k-points): 6 s on 4 vCPUs (Intel Xeon).", "r²SCAN single point (5 atoms, 512 k-points): 8 s on 4 vCPUs (Intel Xeon).", "Together these used 56 vCPU-seconds."]}}